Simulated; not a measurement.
{"formula": "Ba3Pt8Cu", "space_group": "R3m", "property": "relaxed structure and formation energy", "method": {"name": "r²SCAN", "program": "our DFT code", "known_error": "On alloys and other crystals with few anions or none in our tests, it missed measured formation enthalpies by 0.05 eV per atom and volumes by 1.5% on average. Its competing phases and elements may have used any of our builds. Put on one zero, their energies agreed within 0.13 meV per atom in nine of ten, but about one magnetic run in fifty ended in another state."}, "notes": ["The values with spin–orbit coupling rest on a further run, with no atom moved. All the others leave it out. In our tests on six compounds, our DFT code and VASP differed by 0.01 eV per atom on average in the coupling's effect on the formation energy.", "The hull is built from a list of measured and predicted phases of these elements, in the same method. Most of those were relaxed by a learned potential and then loosely by DFT, which in a few left the potential's cell as it was.", "In our tests the cohesive energies of 22 transition metals missed by 0.4 eV per atom on average, and a compound carries its elements' errors in proportion.", "The states at the Fermi level are averaged over about 0.1 eV.", "A label such as Ba1 counts that element's sites, in the structure's order.", "The formation energy is relative to bcc Ba, fcc Pt and fcc Cu.", "Our list of phases has no other structure of this formula, so none was compared."], "caution": "Some of these results are doubtful; see the notes after them.", "structure": {"cell": {"a": 5.572, "c": 27.127}, "sites": [["Ba", "3a", 0, 0, 0], ["Ba", "3a", 0, 0, 0.1283], ["Ba", "3a", 0, 0, 0.5126], ["Pt", "3a", 0, 0, 0.3151], ["Pt", "3a", 0, 0, 0.8161], ["Pt", "9b", 0.1668, 0.8332, 0.3972], ["Pt", "9b", 0.1663, 0.8337, 0.9016], ["Cu", "3a", 0, 0, 0.6524]], "relaxed_in": "r²SCAN", "before_relaxation": {"source": "a guess, made by putting other elements into a known structure and scaling its cell", "space_group": "R3m", "cell": {"a": 5.624, "c": 27.423}, "sites": [["Ba", "3a", 0, 0, 0], ["Ba", "3a", 0, 0, 0.1279], ["Ba", "3a", 0, 0, 0.5091], ["Pt", "3a", 0, 0, 0.3157], ["Pt", "3a", 0, 0, 0.816], ["Pt", "9b", 0.1674, 0.8326, 0.3982], ["Pt", "9b", 0.1665, 0.8335, 0.9003], ["Cu", "3a", 0, 0, 0.6316]]}}, "values": {"formation_energy_eV_per_atom": -0.609, "energy_above_hull_meV_per_atom": 105, "cohesive_energy_eV_per_atom": 5.23, "band_gap_eV": 0.0, "states_at_fermi_level_per_eV_per_atom": 0.63, "unenhanced_sommerfeld_coefficient_mJ_per_K2_per_mol_of_atoms": 1.48, "density_g_per_cm3": 13.91, "volume_Å3_per_atom": 20.26, "magnetic_order": "none", "formation_energy_with_spin_orbit_eV_per_atom": -0.568, "band_gap_with_spin_orbit_eV": 0.0, "states_at_fermi_level_with_spin_orbit_per_eV_per_atom": 0.6, "dimensions_of_bonding": 3, "is_polar": true, "nearest_neighbours_Å": {"Pt–Cu": 2.66, "Pt–Pt": 2.71, "Ba–Pt": 3.11}, "neighbours": {"Ba1": "12 Pt (3 at 3.11, 3 at 3.25 and 6 at 3.28 Å), 3 Cu at 3.24 Å and 1 Ba at 3.48 Å", "Ba2": "12 Pt (3 at 3.27, 6 at 3.29 and 3 at 3.31 Å) and 4 Ba (1 at 3.48 and 3 at 3.50 Å)", "Ba3": "12 Pt (6 at 3.17, 3 at 3.32 and 3 at 3.52 Å), 3 Ba at 3.50 Å and 1 Cu at 3.79 Å", "Pt1": "6 Pt (3 at 2.71 and 3 at 2.75 Å), 3 Cu at 3.22 Å and 3 Ba at 3.25 Å", "Pt2": "6 Pt at 2.82 Å and 6 Ba (3 at 3.27 and 3 at 3.32 Å) [icosahedron]", "Pt3": "1 Cu at 2.66 Å, 6 Pt at 2.75 to 2.82 Å and 5 Ba (2 at 3.28, 2 at 3.29 and 1 at 3.52 Å) [icosahedron]", "Pt4": "6 Pt at 2.71 to 2.82 Å and 4 Ba (1 at 3.11, 2 at 3.17 and 1 at 3.31 Å)", "Cu": "12 Pt (3 at 2.66, 3 at 3.22 and 6 at 3.60 Å) and 4 Ba (3 at 3.24 and 1 at 3.79 Å)"}, "lowest_mixture_of_other_formulas": [{"formula": "BaPt2", "space_group": "Fd-3m", "share_of_atoms": 0.5, "formation_energy_eV_per_atom": -0.863, "structure_is_from": "the Materials Project"}, {"formula": "BaPt5", "space_group": "P6/mmm", "share_of_atoms": 0.25, "formation_energy_eV_per_atom": -0.566, "structure_is_from": "the Materials Project"}, {"formula": "BaPt3Cu2", "space_group": "P6/mmm", "share_of_atoms": 0.25, "formation_energy_eV_per_atom": -0.564, "structure_is_from": "Alexandria"}], "energy_above_that_mixture_meV_per_atom": 105}, "notes_on_the_results": {"notes": ["DFT reaches this structure both by itself and after a learned potential has taken the relaxation's first steps. No distortion of lower symmetry was looked for, except any that an order of spins or orbitals brings, so the crystal may be unstable against one.", "The crystal's relaxation moved far from the starting structure.", "No lower state came from starting with parallel spins."]}, "run_times": {"relaxation_and_ground_state": ["The learned potential PET-MAD, first guess at the structure, which DFT may not use (12 atoms): 23 s on 4 vCPUs (AMD EPYC).", "Our DFT code, r²SCAN single point, 6 runs (12 atoms): from 26 s (32 k-points, spin-polarised) to 74 s (392 k-points) on 4 vCPUs (Intel Xeon), summing to 4.9 min.", "Our DFT code, r²SCAN relaxation (12 atoms, 196 k-points, 5 steps): 32 s on 16 vCPUs (Intel Xeon).", "Our DFT code, r²SCAN relaxation (12 atoms, 64 k-points, 6 steps): 37 s on 4 vCPUs (Intel Xeon).", "Our DFT code, r²SCAN single point with band energies (12 atoms, 196 k-points, bands at 98 k-points): 11 s on 16 vCPUs (AMD EPYC).", "Our DFT code, r²SCAN single point with density of states (12 atoms, 108 k-points, 864-point k-mesh for the density of states): 24 s on 16 vCPUs (AMD EPYC).", "Our DFT code, r²SCAN+SOC single point with density of states (12 atoms, 108 k-points, 864-point k-mesh for the density of states): 69 s on 16 vCPUs (Intel Xeon).", "Together these used 60 vCPU-minutes."]}}